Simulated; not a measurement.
{"formula": "CaIrO3", "space_group": "Cmcm", "property": "relaxed structure and ground state", "method": {"name": "r²SCAN", "program": "VASP 6.6.1", "in_general": "The crystal is relaxed with density functional theory in VASP, a plane-wave PAW code, using r²SCAN, a meta-GGA functional, with spin. DFT starts from a learned potential's guess (PET-MAD or PET-OMat) where that lies near the starting structure, and from the starting structure too where the guess goes far. A few collinear magnetic orders are tried wherever a moment survives, and the relaxation keeps the starting symmetry unless such an order lowers it. All this is at 0 K, for perfectly ordered crystals, without zero-point energy, spin–orbit coupling, a Hubbard U or long-range dispersion forces. VASP gives the energies, forces and stresses, and our own optimiser moves the atoms and the cell, with the stress corrected for the finite cutoff.", "caveats": ["The ground state's runs didn't search the filling of the open d or f shell, so a state of lower energy, perhaps with a gap, may have been missed."]}, "caution": "Some of these results are doubtful; see the notes after them.", "structure": {"cell": {"a": 3.17, "b": 9.776, "c": 7.294}, "sites": [["Ca", "4c", 0, 0.2483, 0.25], ["Ir", "4a", 0, 0, 0], ["O", "4c", 0, 0.9204, 0.25], ["O", "8f", 0, 0.3749, 0.5512]], "relaxed_in": "r²SCAN", "starting_structure": "a measured one from the Crystallography Open Database", "before_relaxation": {"space_group": "Cmcm", "cell": {"a": 3.136, "b": 9.884, "c": 7.299}, "sites": [["Ca", "4c", 0, 0.2504, 0.25], ["Ir", "4a", 0, 0, 0], ["O", "4c", 0, 0.925, 0.25], ["O", "8f", 0, 0.3728, 0.5504]]}}, "values": {"volume_Å3_per_atom": 11.3, "density_g_per_cm3": 8.24, "formation_energy_eV_per_atom": -1.911, "cohesive_energy_eV_per_atom": 5.43, "band_gap_eV": 0.0, "magnetic_order": "ferromagnetic", "net_spin_moment_μB_per_formula_unit": 1.0, "largest_atomic_spin_moment_μB": 0.45}, "measured": ["Measured at 293 K: a = 3.136 Å, b = 9.884 Å and c = 7.299 Å (Martin et al., American Mineralogist, 2007; COD 9010357). The relaxed volume is 0.1% smaller. In the measured cell, the relaxed fractional coordinates put every atom within 0.05 Å of its measured place."], "notes_on_the_results": {"notes": ["Relaxed CaIrO₃: space group Cmcm, 10 atoms in the primitive cell, 11.30 Å³ per atom, 8.24 g/cm³", "Neighbours: Ca has 8 O (2 at 2.31, 4 at 2.46 and 2 at 2.52 Å) [1 more O at 3.21 Å]. Ir has 6 O (2 at 1.98 and 4 at 2.04 Å) [IrO₆ octahedron, angles 78 to 102°]. O1 has 2 Ir at 1.98 Å (134° apart) and 2 Ca at 2.31 Å. O2 has 2 Ir at 2.04 Å (102° apart) and 3 Ca (2 at 2.46 and 1 at 2.52 Å). The shortest Ca–Ir distance is 3.04 Å, Ca–Ca 3.17 Å and Ir–Ir 3.17 Å.", "Formation energy: −1.911 eV per atom, from fcc Ca (space group Fm-3m), fcc Ir (space group Fm-3m) and O₂ molecules.", "Magnetism: undecided, since the lowest states are too close to rank with confidence. One has opposed spins and no net moment, and the results here are for another, which is ferromagnetic, with a net moment of 1.00 μB per formula unit (μ₀M = 0.206 T). The moments within atomic spheres, whose radii are about 0.4 of each atom's shortest bond and so grow with it, are Ir 0.45, O1 0.15, O2 0.10 μB.", "No state is clearly lower than this one, of those found from 11 collinear starts. On the structure relaxed from parallel spins, rougher runs with fewer k-points give the states these energies in meV per Ir, by the share of Ir–Ir pairs that are opposed: none at 3.17 Å, half at 3.65 Å and none at 5.13 Å, −3.6; none at 3.17 Å, none at 3.65 Å and all at 5.13 Å, −2.0; none at 3.17 Å, half at 3.65 Å and all at 5.13 Å, −0.8; parallel, 0; all at 3.17 Å, half at 3.65 Å and half at 5.13 Å (0.3 μB on Ir), +38. With each relaxed and with the full k-points, the best other state lies 1.2 meV per Ir lower. That is within these runs' error, and here parallel spins are shown. The list leaves out further states, from +23 up.", "Band gap (r²SCAN): none, as the valence and conduction bands overlap, by at least 0.57 eV. The density of states at the Fermi level, averaged over about 0.1 eV, is 0.25 per eV per atom. Its spin polarisation is 96%, in favour of the minority spin. It is a half-metal: the majority spin has a gap of 2.30 eV, with the Fermi level 0.10 eV above the gap's lower edge."]}, "run_times": {"this_calculation": ["VASP, r²SCAN single point, 12 runs (light settings): from 1.8 min (10 atoms, 144 k-points) to 13 min (20 atoms, 72 k-points, spin-polarised) on 4 vCPUs, summing to 77 min.", "VASP, r²SCAN single point, 7 runs (spin-polarised): from 4.5 min (20 atoms, 72 k-points, light settings) to 22 min (40 atoms, 48 k-points, light settings) on 16 vCPUs (AMD EPYC), summing to 80 min.", "The learned potential PET-OMat, finite-difference Hessian to precondition DFT's relaxation, 4 runs: from 9 s (10 atoms) to 13 s (20 atoms) on 4 vCPUs (Intel Xeon), summing to 43 s.", "VASP, r²SCAN relaxation, 3 runs (spin-polarised): from 3.8 min (10 atoms, 160 k-points, 2 steps) to 19 min (20 atoms, 80 k-points, 3 steps) on 16 vCPUs (AMD EPYC), summing to 30 min.", "VASP, r²SCAN relaxation (20 atoms, 216 k-points, spin-polarised, 2 steps): 14 min on 32 vCPUs (AMD EPYC).", "VASP, r²SCAN single point with band energies (10 atoms, 432 k-points, bands at 824 k-points, spin-polarised): 24 min on 16 vCPUs (AMD EPYC).", "Together these used 49 vCPU-hours."]}}